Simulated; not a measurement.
{"material": "amorphous As₇S₆₉Se₂₄", "family": "selector and phase-change alloys", "design": {"base": "S", "second": "Se", "second_percent": 24, "third": "As", "third_percent": 7, "fourth": null, "fourth_percent": 0}, "nominal_atomic_percent": {"As": 7.0, "S": 69.0, "Se": 24.0}, "method": "One cell of this glass, which learned potentials quenched from the melt and DFT then relaxed. One cell's values scatter about the glass's. The melts were cooled under a load, which was chosen to bring six trial glasses near their measured densities. So fast a quench leaves more disorder than a real glass has, and the composition may really crystallise or unmix. VASP then calculated the cells in r²SCAN+rVV10 at one k-point, without spin. A learned potential proposes how the ions follow a strain or a field, and directions in which it slides are pinned. That can leave one cell's modulus a fifth too high. The moduli are Voigt's averages, an upper bound. Neighbours are counted within 0.4 Å of the sum of their covalent radii but not across four-membered rings, and their means are over the atoms. The mean bond length averages each kind of bond's median. The formation energy is from the elements' crystals and molecules, with no correction. The electrons' responses are plain r²SCAN's. The spectrum is of independent electrons on a finer mesh, with the empty bands raised by HSE06's shift. Tauc's line is fitted where α is 100,000 to 400,000 per cm. The index is at 1550 nm, from that spectrum alone. The index leaves out the defects' absorption, below the Tauc gap or under 0.25 eV in r²SCAN. A nearly gapless cell's index can be a fifth from the others'.", "check_against_measurements": {"summary": "Against measurements on chalcogenide films and glasses, this method's mean error, and its root-mean-square error in a change, were: density 3% low and 4% (32 cases, and 1 with no value); Young's modulus 14% low and 20% (32 cases); index 7% high and 11% (18 cases); dielectric constant κ 4% high and 24% (8 cases, and 2 with no value); Tauc gap 22% low and 29% (27 cases). Over amorphous materials of all sorts, they were 1% high and 2% for 50 bond lengths, and 1% high and 13% for 53 coordination numbers. Between like materials the Tauc gap did no better than predicting no change. There were too few cases to judge dielectric constant κ. No formation energy or thermal conductivity was compared.", "properties": {"density": {"bar": "met", "least_change_taken_as_resolved": "10%"}, "Young's modulus": {"bar": "missed, with an error in a change of 20%, against a bar of 13% and 44% for predicting no change", "least_change_taken_as_resolved": "22%"}, "refractive index": {"bar": "missed, with an error in a change of 11%, against a bar of 3.5% and 22% for predicting no change", "least_change_taken_as_resolved": "13%"}, "mean bond length": {"bar": "missed, with an error in a change of 2.7% among films, against a bar of 2% and 22% for predicting no change", "least_change_taken_as_resolved": "4%"}, "mean coordination number": {"bar": "missed, with an error in a change of 13% (15% among films), against a bar of 10% and 69% for predicting no change", "least_change_taken_as_resolved": "17%"}}, "failed": {"Tauc gap, between like materials": "an error in a change of 29%, against a bar of 9% and 24% for predicting no change"}}, "atoms_in_the_cell": {"As": 8, "S": 70, "Se": 24}, "density_g_per_cm3": 2.75, "youngs_modulus_gpa": 9.593, "mean_coordination": 2.078, "mean_bond_length_angstrom": 2.175, "formation_energy_ev_per_atom": 0.074, "bulk_modulus_gpa": 8.782, "shear_modulus_gpa": 3.64, "failures": [], "structure_from_the_learned_potential": {"cubic_cell_side_angstrom": 14.107, "positions_angstrom": {"As": [[3.19, 9.452, 3.242], [4.316, 0.382, 5.123], [10.964, 10.612, 8.222], [4.829, 6.734, 4.656], [7.705, 1.827, 0.471], [3.891, 2.654, 7.803], [11.02, 5.408, 12.146], [4.506, 5.619, 0.206]], "S": [[9.791, 10.473, 6.259], [0.422, 4.393, 11.508], [0.115, 2.104, 4.149], [4.417, 0.803, 12.991], [5.823, 0.111, 6.826], [8.86, 13.451, 4.057], [1.163, 12.056, 6.662], [1.419, 6.133, 12.044], [0.149, 11.861, 13.33], [8.703, 10.451, 1.808], [2.05, 8.229, 0.366], [2.362, 13.177, 7.825], [11.924, 3.727, 2.268], [5.092, 3.931, 12.929], [8.171, 5.132, 0.568], [4.234, 10.874, 11.458], [11.217, 10.635, 4.816], [13.325, 3.088, 7.496], [0.788, 7.552, 1.801], [9.956, 0.518, 2.788], [5.881, 11.602, 10.493], [3.553, 3.572, 2.519], [9.799, 8.256, 13.183], [8.944, 2.233, 2.39], [3.022, 2.128, 5.833], [10.872, 2.723, 5.27], [0.284, 9.732, 8.793], [11.644, 3.935, 6.723], [1.087, 0.656, 8.462], [5.657, 3.819, 6.913], [3.509, 2.59, 12.773], [3.772, 11.595, 3.634], [6.419, 4.659, 10.064], [11.676, 7.439, 12.908], [1.718, 12.96, 12.776], [10.984, 1.913, 11.461], [8.283, 6.917, 6.541], [1.702, 5.997, 2.878], [12.092, 13.298, 9.81], [1.955, 1.214, 10.195], [14.031, 8.882, 5.385], [7.207, 10.422, 0.466], [5.822, 1.557, 3.86], [4.621, 1.737, 2.125], [9.705, 5.57, 9.056], [13.358, 10.829, 2.303], [10.686, 6.51, 2.11], [10.95, 0.981, 13.343], [9.588, 13.91, 5.966], [8.585, 3.585, 13.415], [12.113, 8.777, 4.681], [9.055, 0.295, 13.573], [9.06, 8.95, 11.459], [1.313, 7.471, 10.585], [9.353, 7.308, 3.408], [12.019, 12.655, 7.923], [5.11, 4.845, 2.255], [2.504, 6.568, 4.668], [9.232, 1.782, 6.201], [6.809, 13.023, 11.647], [2.93, 9.985, 1.051], [3.185, 0.434, 2.067], [5.21, 8.436, 3.243], [12.281, 5.673, 3.074], [4.819, 10.856, 7.72], [11.992, 9.995, 0.995], [4.699, 7.635, 6.731], [7.044, 3.657, 8.408], [9.947, 7.147, 7.65], [9.106, 11.34, 9.27]], "Se": [[11.747, 5.311, 9.848], [0.094, 7.955, 7.358], [0.763, 0.741, 11.99], [4.726, 8.815, 12.126], [10.184, 0.426, 10.113], [4.656, 7.711, 10.036], [13.56, 8.899, 10.603], [13.764, 12.722, 1.266], [6.295, 12.067, 6.542], [1.025, 12.838, 4.564], [13.251, 0.17, 4.537], [13.854, 2.743, 2.054], [2.384, 4.573, 8.226], [6.697, 6.524, 13.798], [6.08, 12.33, 0.926], [9.801, 11.114, 11.336], [5.843, 0.825, 11.19], [3.522, 9.526, 6.583], [8.576, 5.65, 4.741], [5.882, 11.949, 3.224], [12.953, 4.263, 13.049], [6.824, 6.86, 9.805], [10.414, 11.525, 0.837], [0.797, 4.447, 6.565]]}}, "structure_relaxed_by_dft": {"cubic_cell_side_angstrom": 14.197, "positions_angstrom": {"As": [[3.078, 9.588, 3.193], [4.182, 0.338, 5.35], [11.054, 10.739, 8.257], [4.453, 6.753, 4.629], [7.821, 2.059, 0.443], [3.564, 2.93, 7.665], [11.368, 5.487, 12.153], [5.191, 5.784, 0.5]], "S": [[9.845, 10.529, 6.333], [0.538, 4.511, 11.314], [14.075, 1.949, 3.811], [4.511, 1.21, 13.274], [5.549, 0.068, 7.202], [8.978, 13.603, 3.869], [1.023, 12.186, 6.594], [1.483, 6.254, 11.999], [0.449, 11.974, 13.284], [8.686, 10.369, 1.699], [2.09, 8.19, 0.318], [2.263, 13.207, 7.808], [11.905, 3.353, 1.662], [5.442, 4.348, 12.942], [8.826, 5.232, 0.62], [4.248, 10.715, 11.742], [11.234, 10.95, 4.894], [13.128, 2.513, 7.08], [0.665, 7.548, 1.646], [10.06, 0.825, 2.849], [5.699, 11.695, 10.686], [4.293, 3.93, 2.993], [10.215, 8.259, 13.323], [8.771, 2.375, 2.56], [2.785, 2.1, 5.747], [10.005, 2.932, 5.947], [0.422, 9.925, 8.792], [11.291, 3.271, 7.53], [1.067, 0.629, 8.519], [5.198, 4.354, 6.894], [3.83, 3.045, 12.787], [3.739, 11.75, 3.459], [6.496, 4.522, 9.963], [12.1, 7.512, 12.887], [1.978, 13.194, 12.854], [10.982, 1.672, 11.566], [8.546, 7.253, 6.637], [1.514, 6.027, 2.769], [12.246, 13.199, 9.828], [2.008, 1.302, 10.176], [14.103, 9.251, 5.311], [7.19, 10.534, 0.381], [5.922, 1.408, 4.318], [4.877, 1.849, 2.547], [9.9, 5.77, 9.195], [13.426, 11.008, 2.126], [11.851, 6.413, 3.208], [10.997, 0.893, 13.503], [9.497, 13.868, 5.848], [8.987, 3.679, 13.517], [12.196, 9.157, 4.599], [9.073, 0.328, 13.856], [9.188, 8.854, 11.709], [1.397, 7.639, 10.59], [9.856, 7.049, 3.203], [11.983, 12.819, 7.871], [6.03, 4.754, 2.349], [2.131, 6.721, 4.592], [8.717, 1.441, 6.513], [6.747, 13.1, 11.808], [2.808, 10.008, 0.987], [3.265, 0.77, 2.454], [5.001, 8.413, 3.207], [11.775, 4.388, 3.417], [4.78, 10.868, 7.816], [12.072, 10.169, 0.838], [4.412, 7.676, 6.709], [6.781, 3.827, 8.063], [10.12, 7.415, 7.881], [9.123, 11.273, 9.344]], "Se": [[11.991, 5.353, 9.827], [0.068, 8.268, 7.26], [0.952, 0.834, 12.054], [4.881, 8.66, 12.276], [10.276, 0.019, 10.355], [4.7, 7.592, 10.162], [13.694, 9.046, 10.523], [13.993, 12.866, 1.082], [6.236, 12.217, 6.771], [1.061, 12.898, 4.466], [13.249, 14.109, 4.128], [14.035, 2.539, 1.719], [1.769, 4.602, 7.98], [7.34, 6.706, 14.047], [6.172, 12.482, 0.946], [9.658, 11.076, 11.459], [5.826, 0.839, 11.425], [3.418, 9.658, 6.587], [8.893, 5.954, 4.848], [5.886, 12.049, 3.22], [13.265, 4.164, 12.906], [6.864, 6.72, 9.919], [10.372, 11.579, 0.79], [0.219, 4.207, 6.312]]}}, "run_times": ["melt and quench on a learned NEP in LAMMPS, and an anneal on PET-MAD-S 1.6, 6 runs (98 to 102 atoms): 838 to 1,431 s each on 4 vCPUs (AMD EPYC, Intel Xeon).", "r²SCAN+rVV10 relaxation in VASP, 6 runs (98 to 102 atoms): 552 to 5,567 s each on 16 vCPUs (AMD EPYC, Intel Xeon).", "r²SCAN response to a field in VASP, 3 runs (98 to 102 atoms): 1,099 to 1,894 s each on 16 vCPUs (AMD EPYC, Intel Xeon).", "r²SCAN+rVV10 force constants in VASP, 3 runs (98 to 102 atoms): 406 to 748 s each on 16 vCPUs (AMD EPYC, Intel Xeon).", "r²SCAN+rVV10 elastic constants in VASP, 5 runs (98 to 102 atoms): 676 to 1,121 s each on 16 vCPUs (AMD EPYC, Intel Xeon).", "HSE06 levels in VASP, 4 runs (98 to 102 atoms): 155 to 3,540 s each on 16 vCPUs (AMD EPYC, Intel Xeon).", "r²SCAN optical spectrum in VASP, 4 runs (98 to 102 atoms): 627 to 1,345 s each on 16 vCPUs (AMD EPYC).", "r²SCAN response to a field in VASP, with no result: 652 s on 16 vCPUs (Intel Xeon).", "r²SCAN+rVV10 elastic constants in VASP, with no result: 2,000 s on 16 vCPUs (Intel Xeon)."]}